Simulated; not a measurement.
{"material": "amorphous SiO₂/largely crystalline HfO₂ with an oxide layer of 50% B and 50% Y", "family": "dipole layers between amorphous silica and largely crystalline hafnia", "design": {"dopant": "B", "codopant": "Y", "share": 50}, "added_cations_1e14_per_cm2": {"B": 3.63, "Y": 3.63}, "method": "Learned potentials made this structure. NEP89 quenched the two films, and PET-MAD relaxed them, and then, with every mass set to 25 u, melted the middle of the stack at 5000 K, held it at 3200 K for 4.5 ps, cooled it to 1400 K in 9 ps and then to 100 K, and relaxed it. r²SCAN at 500 eV (PAW, Γ point, dipole correction) then relaxed it for up to 12 steps, towards 0.12 eV/Å. Atoms tagged 0 stayed where the potentials put them, and those tagged 2 moved as one body. The undoped stacks' and crystalline oxides' values were calculated beforehand in the DFT code, with the same PAW files. A threshold shift is the vacuum step of a blank, which is the same stack with a layer of HfO₂, less this stack's.", "check_against_measurements": "This method missed its check: for six elements, differences between mean shifts were 0.32 V off, where 0.25 was allowed and predicting no change gives 0.44. That supports a large change's direction, and not its size. The other quantities are unchecked. No measured shift was compared for B. Measured with Y alone, in other stacks: −0.14 V for 0.1 nm of its oxide, and −0.22 V for 0.7 nm (Zheng et al., IEEE Transactions on Electron Devices, 2022).", "limits": "There is no silicon channel, gate metal or fixed charge, and the layer was put at the interface by hand. The potentials have no explicit long-range electrostatics. PET-MAD's energies favour large dipoles more than r²SCAN's do, so it probably exaggerates differences between layers. The slab's free faces can set its gap. The melt's height is fixed by an assumed volume for each oxide, which the added thickness mostly repeats.", "note": "This is one small glass. Its step scatters from glass to glass by 0.6 to 1.2 V, depending on the layer, so only the mean of many is a prediction. A state's shares are as the DFT code divides it among the atoms, and another division would give other shares.", "zero_of_the_shifts": "The blank only adds HfO₂ to HfO₂, which should shift nothing, yet its vacuum step lies 0.26 ± 0.05 V from that of the stack with no layer, for an unknown cause. So the zero of these shifts is unsure by about that much, and those from the blank were mostly more negative than the measured ones. This layer's mean shift is negative from the blank and positive from the stack with no layer, so the calculation doesn't show which way it moves a threshold.", "threshold_shift_of_all_cells_V": {"mean": -0.194, "standard_error": 0.08, "cells": 128, "mean_from_the_stack_with_no_layer": 0.071}, "r2SCAN": {"vacuum_step_hafnia_less_silica_eV": -2.004, "slab_gap_eV": 4.029, "highest_filled_state_shares": {"Si": 0.01, "O": 0.92, "Hf": 0.01, "Y": 0.04, "B": 0.02}, "lowest_empty_state_shares": {"Si": 0.0, "O": 0.4, "Hf": 0.6, "Y": 0.0, "B": 0.0}, "threshold_shift_V": 0.399, "largest_force_left_eV_per_angstrom": 0.1, "dopants": {"B": {"effective_coordination_number": 3.1, "oxygen_bond_angstrom": 1.394, "share_of_its_oxygens_on_Si": 0.17, "share_of_its_oxygens_on_Hf": 0.58}, "Y": {"effective_coordination_number": 4.79, "oxygen_bond_angstrom": 2.229, "share_of_its_oxygens_on_Si": 0.11, "share_of_its_oxygens_on_Hf": 0.72}}, "Si_O_Si_bridges": 43, "oxygens_on_one_Si": 10, "O_O_bonds": 0}, "structure_from_the_learned_potentials": {"cell_angstrom": [10.5, 10.5, 29.0], "elements": "Si Si O O Si O O Si O Si Si Si O O O O Si Si O O O O Si O O O O O Si O Si O O O O O Si O Si O Si O O O O O O O O O Si O Si Si Si Si O Si O O O O O Si Si O O O O O O Si O Hf O Hf O O O O O O O O O Hf O Hf Hf O O O O O O Hf Hf O Hf Hf O O O O O O Hf Hf O Hf Hf Hf O O Hf O Hf O O Hf O Hf O O Hf Hf O Hf O O O O O O Hf O O O O Hf O Hf O O O O Y B Y O O O O O Y Y B O B O O O O B", "tags": "01100001000110100010110101011010010101101011100000010111000111101101010122212111112121121221121211112112222111212221222222221211222111221122111111111111111111111111", "positions_angstrom": [[4.136, 7.156, 6.344], [4.362, 0.534, 12.846], [7.694, 2.654, 11.134], [8.192, 3.64, 8.662], [0.783, 10.255, 5.996], [3.46, 0.611, 9.028], [5.888, 6.121, 8.563], [6.275, 5.174, 13.565], [10.328, 5.417, 7.941], [1.398, 2.364, 6.49], [1.23, 7.497, 5.915], [6.609, 6.555, 16.095], [10.466, 9.379, 11.935], [1.045, 3.868, 6.066], [2.963, 2.66, 10.389], [9.166, 0.664, 8.861], [3.33, 0.616, 7.421], [4.938, 7.411, 8.959], [6.823, 5.242, 15.143], [4.761, 0.127, 6.881], [5.562, 1.4, 12.124], [0.334, 8.919, 14.509], [5.347, 4.935, 7.54], [3.287, 0.262, 11.639], [4.253, 4.158, 8.45], [5.009, 6.618, 16.566], [7.31, 9.97, 7.097], [1.6, 6.187, 9.45], [0.159, 7.881, 11.376], [4.71, 5.647, 6.225], [8.694, 3.524, 10.196], [0.608, 2.029, 7.87], [0.932, 1.259, 5.36], [1.136, 0.713, 10.121], [3.703, 7.352, 7.903], [3.275, 5.104, 10.936], [5.804, 9.42, 7.165], [5.388, 3.674, 10.766], [9.889, 9.692, 13.421], [8.168, 1.87, 6.716], [0.007, 1.498, 9.28], [9.794, 10.191, 6.592], [7.902, 1.126, 14.864], [5.213, 9.768, 13.431], [4.751, 5.65, 13.693], [0.265, 6.257, 5.472], [1.03, 7.616, 7.544], [5.348, 8.243, 6.097], [2.071, 10.156, 7.014], [5.714, 8.797, 8.669], [7.937, 3.423, 7.089], [10.103, 2.752, 10.196], [8.584, 0.428, 7.339], [2.705, 1.056, 10.365], [3.941, 3.908, 10.073], [2.679, 6.565, 10.583], [6.418, 3.913, 6.912], [10.377, 4.962, 6.379], [2.784, 7.264, 5.487], [4.087, 7.399, 10.338], [1.727, 7.443, 11.583], [8.914, 4.975, 10.861], [8.339, 9.322, 13.592], [0.256, 6.779, 8.71], [6.243, 2.798, 11.811], [9.692, 6.997, 12.298], [2.973, 2.084, 6.791], [10.066, 7.709, 9.828], [0.846, 8.879, 5.145], [9.423, 4.802, 13.575], [8.918, 4.305, 6.134], [8.844, 5.63, 12.355], [3.53, 0.321, 23.791], [10.15, 7.318, 22.328], [6.016, 2.069, 22.028], [0.586, 7.238, 18.353], [6.014, 5.568, 22.035], [2.156, 7.49, 19.614], [9.953, 5.57, 18.139], [7.312, 0.342, 19.963], [6.899, 7.957, 15.402], [7.371, 6.352, 17.511], [0.765, 9.067, 22.035], [2.051, 5.521, 18.085], [0.763, 5.569, 22.041], [3.833, 5.276, 15.409], [0.668, 7.49, 16.328], [2.237, 2.07, 23.42], [5.939, 0.324, 18.358], [8.779, 3.818, 23.796], [8.74, 2.074, 21.832], [7.121, 9.09, 18.176], [9.787, 0.445, 20.06], [3.493, 2.076, 21.836], [9.778, 2.388, 18.148], [10.15, 3.819, 22.324], [3.248, 1.944, 19.655], [2.017, 5.355, 14.958], [0.798, 3.858, 18.531], [8.416, 2.059, 19.665], [6.015, 9.068, 22.032], [1.957, 2.174, 18.041], [9.813, 3.896, 20.161], [3.491, 9.067, 21.839], [3.528, 3.818, 23.794], [8.737, 5.568, 21.839], [2.236, 5.567, 23.424], [3.365, 9.144, 19.79], [2.115, 0.159, 19.581], [6.727, 9.795, 14.663], [2.236, 9.067, 23.423], [8.517, 9.135, 19.707], [8.779, 0.321, 23.786], [8.777, 7.318, 23.798], [7.485, 9.067, 23.42], [7.36, 7.287, 19.967], [10.153, 0.319, 22.319], [6.338, 3.817, 23.845], [3.488, 5.568, 21.838], [7.487, 2.07, 23.416], [3.528, 7.318, 23.792], [4.903, 0.319, 22.321], [6.34, 0.32, 23.845], [1.088, 3.817, 23.851], [3.273, 5.622, 19.708], [7.485, 5.567, 23.422], [8.71, 3.567, 16.181], [8.582, 5.66, 19.676], [1.09, 0.32, 23.846], [1.087, 7.321, 23.855], [6.337, 7.319, 23.848], [7.182, 1.926, 18.018], [5.178, 5.356, 18.823], [4.568, 9.065, 18.212], [4.899, 3.818, 22.32], [8.739, 9.065, 21.837], [2.269, 3.834, 19.991], [9.973, 8.957, 18.296], [0.765, 2.07, 22.032], [4.9, 7.316, 22.322], [7.128, 4.117, 19.63], [5.892, 7.471, 18.546], [4.612, 7.347, 20.203], [0.52, 3.587, 16.504], [9.915, 7.23, 20.169], [4.45, 1.711, 18.112], [10.427, 5.34, 15.382], [9.282, 1.166, 14.832], [0.482, 0.426, 18.017], [9.981, 1.472, 15.988], [4.83, 3.592, 20.197], [4.476, 3.472, 15.881], [1.551, 9.734, 16.458], [6.379, 3.566, 13.269], [6.756, 2.71, 15.966], [3.47, 1.507, 16.124], [9.788, 2.802, 16.596], [10.001, 0.786, 13.741], [0.884, 8.76, 15.755], [3.629, 1.272, 14.053], [4.651, 0.31, 20.209], [5.708, 0.471, 16.17], [7.244, 5.993, 12.59], [5.774, 4.32, 19.511]]}, "structure_after_r2SCAN": {"cell_angstrom": [10.5, 10.5, 29.0], "elements": "Si Si O O Si O O Si O Si Si Si O O O O Si Si O O O O Si O O O O O Si O Si O O O O O Si O Si O Si O O O O O O O O O Si O Si Si Si Si O Si O O O O O Si Si O O O O O O Si O Hf O Hf O O O O O O O O O Hf O Hf Hf O O O O O O Hf Hf O Hf Hf O O O O O O Hf Hf O Hf Hf Hf O O Hf O Hf O O Hf O Hf O O Hf Hf O Hf O O O O O O Hf O O O O Hf O Hf O O O O Y B Y O O O O O Y Y B O B O O O O B", "tags": "01100001000110100010110101011010010101101011100000010111000111101101010122212111112121121221121211112112222111212221222222221211222111221122111111111111111111111111", "positions_angstrom": [[4.136, 7.156, 6.344], [4.268, 0.575, 12.837], [7.654, 2.667, 11.14], [8.192, 3.64, 8.662], [0.783, 10.255, 5.996], [3.46, 0.611, 9.028], [5.888, 6.121, 8.563], [6.196, 5.264, 13.476], [10.328, 5.417, 7.941], [1.398, 2.364, 6.49], [1.23, 7.497, 5.915], [6.432, 6.683, 16.078], [10.322, 9.406, 11.866], [1.045, 3.868, 6.066], [2.89, 2.686, 10.346], [9.166, 0.664, 8.861], [3.33, 0.616, 7.421], [4.938, 7.411, 8.959], [6.592, 5.397, 15.091], [4.761, 0.127, 6.881], [5.552, 1.408, 12.222], [0.091, 9.003, 14.422], [5.347, 4.935, 7.54], [3.244, 0.302, 11.611], [4.253, 4.158, 8.45], [4.8, 6.831, 16.4], [7.31, 9.97, 7.097], [1.597, 6.2, 9.456], [0.121, 7.904, 11.359], [4.71, 5.647, 6.225], [8.675, 3.517, 10.196], [0.608, 2.029, 7.87], [0.932, 1.259, 5.36], [1.111, 0.697, 10.103], [3.703, 7.352, 7.903], [3.251, 5.123, 10.928], [5.804, 9.42, 7.165], [5.324, 3.634, 10.77], [9.667, 9.763, 13.304], [8.168, 1.87, 6.716], [-0.006, 1.504, 9.273], [9.794, 10.191, 6.592], [7.694, 1.135, 14.817], [5.018, 9.762, 13.446], [4.66, 5.729, 13.475], [0.265, 6.257, 5.472], [1.03, 7.616, 7.544], [5.348, 8.243, 6.097], [2.071, 10.156, 7.014], [5.714, 8.797, 8.669], [7.937, 3.423, 7.089], [10.082, 2.743, 10.21], [8.584, 0.428, 7.339], [2.668, 1.08, 10.33], [3.897, 3.919, 10.059], [2.668, 6.595, 10.585], [6.418, 3.913, 6.912], [10.377, 4.962, 6.379], [2.784, 7.264, 5.487], [4.08, 7.414, 10.336], [1.701, 7.502, 11.561], [8.892, 4.98, 10.838], [8.115, 9.387, 13.451], [0.256, 6.779, 8.71], [6.204, 2.804, 11.821], [9.715, 6.979, 12.318], [2.973, 2.084, 6.791], [10.032, 7.688, 9.822], [0.846, 8.879, 5.145], [9.319, 4.805, 13.556], [8.918, 4.305, 6.134], [8.804, 5.644, 12.315], [3.006, 0.493, 23.692], [9.626, 7.49, 22.228], [5.492, 2.241, 21.928], [0.12, 7.417, 18.309], [5.489, 5.74, 21.935], [1.67, 7.667, 19.564], [9.51, 5.761, 18.08], [6.848, 0.493, 19.86], [6.9, 8.059, 15.439], [7.007, 6.423, 17.57], [0.24, 9.239, 21.936], [1.568, 5.697, 18.027], [0.238, 5.741, 21.941], [3.743, 5.441, 15.204], [0.424, 7.698, 16.306], [1.713, 2.241, 23.32], [5.507, 0.465, 18.246], [8.254, 3.989, 23.696], [8.215, 2.246, 21.732], [6.666, 9.218, 18.079], [9.319, 0.612, 19.961], [2.968, 2.248, 21.736], [9.343, 2.534, 18.025], [9.625, 3.991, 22.225], [2.779, 2.11, 19.532], [1.921, 5.584, 14.818], [0.304, 4.038, 18.457], [7.966, 2.224, 19.551], [5.49, 9.24, 21.933], [1.51, 2.377, 17.93], [9.287, 4.049, 20.052], [2.966, 9.239, 21.739], [3.004, 3.99, 23.694], [8.212, 5.74, 21.74], [1.712, 5.739, 23.325], [2.892, 9.314, 19.69], [1.649, 0.332, 19.465], [6.562, 9.85, 14.627], [1.711, 9.239, 23.323], [8.055, 9.294, 19.6], [8.254, 0.493, 23.686], [8.253, 7.49, 23.698], [6.96, 9.239, 23.321], [6.849, 7.466, 19.907], [9.628, 0.491, 22.219], [5.813, 3.989, 23.746], [2.963, 5.74, 21.738], [6.962, 2.241, 23.316], [3.003, 7.49, 23.693], [4.378, 0.491, 22.222], [5.815, 0.492, 23.746], [0.563, 3.989, 23.752], [2.78, 5.769, 19.615], [6.96, 5.739, 23.323], [8.255, 3.607, 16.061], [8.057, 5.843, 19.533], [0.565, 0.492, 23.746], [0.563, 7.492, 23.756], [5.812, 7.491, 23.748], [6.714, 2.1, 17.946], [4.674, 5.524, 18.676], [4.104, 9.207, 18.114], [4.375, 3.99, 22.221], [8.214, 9.237, 21.738], [1.755, 3.993, 19.92], [9.52, 9.138, 18.173], [0.24, 2.242, 21.933], [4.375, 7.488, 22.222], [6.61, 4.291, 19.547], [5.413, 7.624, 18.461], [4.122, 7.508, 20.1], [0.073, 3.856, 16.418], [9.394, 7.433, 20.072], [3.977, 1.81, 17.972], [10.373, 5.62, 15.209], [9.067, 1.266, 14.724], [0.054, 0.608, 17.912], [9.77, 1.69, 15.835], [4.303, 3.785, 20.073], [4.177, 3.611, 15.752], [1.209, 9.982, 16.358], [6.319, 3.639, 13.252], [6.386, 2.72, 15.814], [3.039, 1.678, 15.999], [9.4, 2.985, 16.447], [9.779, 0.858, 13.637], [0.607, 8.949, 15.692], [3.496, 1.364, 13.987], [4.168, 0.478, 20.111], [5.435, 0.551, 16.09], [7.216, 6.053, 12.532], [5.27, 4.494, 19.386]]}, "run_times": ["melt and quench of 2 cells with the learned potential PET-MAD, 64 runs (164 atoms): 2,114 to 5,485 s each on 4 vCPUs (AMD EPYC, Intel Xeon).", "r²SCAN relaxation, 128 runs (164 atoms): 118 to 1,173 s each on 16 vCPUs (AMD EPYC, Intel Xeon).", "HSE06 single point, 4 runs (164 atoms): 602 to 1,145 s each on 16 vCPUs (Intel Xeon)."]}